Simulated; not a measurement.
{"film": "amorphous InGaZnO₄", "defect": "one added H", "method": "Plane-wave PAW DFT in VASP 6.6.1, with the potentials In_d, Ga_d_GW, Zn, O and H, at 450 eV, in a periodic amorphous cell of about 72 metal atoms, made self-consistent at the one k-point (¼, ¼, ¼). Each run begins with a rough one in PBEsol, which in a charged cell gives a BRMIX warning, as it starts from neutral atoms. Every run is a single point at a structure that r²SCAN relaxed in our DFT code, in a cell that a learned potential had quenched. A defect's structure is a minimum from a search about one site. It needn't be the lowest there, nor its charge the stable one. The cell has one defect for about 100 O, and a uniform background cancels any charge. Its O are matched to the perfect film's by the least movement, which also names any vacant site, and a distance from the defect is from the nearest of that site and its H. r²SCAN and LAK are meta-GGAs, and HSE06 is a screened hybrid. A shift is a core electron's binding energy, as XPS sees it, less its element's mean in the perfect cell. An initial-state shift has no hole, and is that of the depth of r²SCAN's 1s level, for the metals too. A shift with the hole comes from the cost in total energy of taking an electron from one atom's O 1s, In 3d, Ga 2p or Zn 2p shell and out of the cell, while the valence electrons relax, without spin, and the atoms and the other core electrons are held. That cost less the 1s level's depth is set against its mean over eight O, or two atoms of that metal, drawn at random from the perfect cell, and the difference is added to the initial-state shift. A defect's cell is aligned with the perfect one on the levels of the half of the atoms that lie furthest from the defect. The atoms described are any hydroxyl's O, the nearest metal to any H on metal and, where electrons are trapped, the nearby metal or pair of metals whose spheres gain most s electrons in r²SCAN. Beside an H, those must also match the metals that hold the electrons in our DFT code. If that leaves no O or no metal, the most changed one is added, which is that within 4 Å whose 1s level the defect moves most, up or down. In, Ga and Zn count as bonded to O within 2.65, 2.35 and 2.5 Å, and to H within 2.45, 2.2 and 2.25, and H to O within 1.3.", "film's_making": "The film is modelled by 8 cubic, periodic and stoichiometric cells of 168 atoms, with no surface and no hydrogen of their own. A learned potential cooled each from a melt, at 10 K/ps from 1,900 to 700 K, at no pressure. r²SCAN relaxed the cells to zero pressure, though a cube keeps a shear stress of about 1 GPa, and aged them: it put a vacancy (neutral, and +2) or a proton at each O, or a hydride beside each metal atom, relaxed, undid that and relaxed again, and kept any form that was over 0.04 eV lower with no O–O or metal–metal bond. A wider search can still find lower ones. A sputtered or ALD film isn't made so, and its structure may differ.", "known_errors": "An initial-state shift can have the wrong sign beside a defect: in our first 450 or so defects, r²SCAN's hole added 0.4 to 1.0 eV at a hydroxyl, and took 0.3 to 1.0 eV from a metal with trapped electrons, 0.2 ± 0.1 from a hydride's metal and 0.1 ± 0.2 from an O beside a vacancy. Beside a charged defect that was alone, with no free carriers, the shifts would be roughly 0.2 eV higher for each positive charge and lower for each negative one, which can be 100% of them, and that isn't added. The few drawn atoms leave the zero of the shifts with a hole unsure by about 0.04 eV, or 8% of a shift of 0.5 eV. In five defects' cells, a cutoff of 600 eV or four k-points moved r²SCAN's shifts by at most 0.01 eV, or 2% of their mean size. Between gases, such shifts were within about 5% of those of PySCF with all electrons, though each metal had only two or three gases. No larger cell was tried, and no second code has repeated a film.", "lab_check": "Against hydroxyls' measured O 1s shifts in eight crystalline hydroxides and oxyhydroxides, r²SCAN's were 14% (0.16 eV) off on average, mostly too small, which passes our bar of 25%. LAK's and HSE06's were 12% off. In amorphous InGaZnO₄, ZnGa₂O₄ and ZnAl₂O₄, seven separations of O 1s from a metal's line, less the same in that metal's own oxide, were 92% (0.23 eV) off in r²SCAN, which misses that bar, though the sources themselves scatter by 0.1 to 0.3 eV. The shifts of metal–metal bonds in GaSe and InSe had the right sign and were 33% too small, but are too few for a test. No shift at a vacancy or a hydride was checked.", "series": "XPS shifts: added H atoms in amorphous InGaZnO₄", "cell": {"name": "cell 8, site 114", "atoms_with_no_defect": "In24 Ga24 Zn24 O96", "side_Å": 12.92, "film's_density_g/cm³": 5.84}, "charge": "−1", "hydrogen_is": "a hydroxyl", "atoms_within_4_Å_of_the_defect_or_described_below,_by_their_numbers_in_this_cell,_xyz_in_Å": "H 168: 0.00 0.00 0.00; O 162: 0.42 -0.83 0.33; O 114: -0.38 1.68 -0.41; Ga 46: 0.11 -1.15 2.17; Ga 39: 1.33 2.36 -0.17; In 2: 2.61 -0.95 -0.17; O 163: 2.51 1.14 -0.87; O 117: 0.66 0.41 3.00; Ga 34: -1.77 2.58 0.49; Zn 55: -1.21 2.03 -2.19; Ga 28: -1.12 -3.02 -0.34; O 134: 2.14 -1.66 -2.18; O 120: 3.19 -0.11 1.63; O 78: -2.64 0.78 -2.31; O 136: -0.19 -0.07 -3.62; O 125: -1.81 -2.28 -2.17; O 143: -3.18 1.55 0.96; Ga 32: -1.86 -0.71 -3.10; O 86: 1.40 -2.42 2.43; O 138: 1.83 2.89 1.53; O 80: -3.66 -1.15 -0.25; O 150: -1.29 -1.73 3.23; In 21: -1.61 -3.69 2.27", "about_this_form": ["In r²SCAN this form's highest filled level lies over the conduction edge or within 0.3 eV of it, so in a larger cell the band may take its electrons.", "Its H is bonded as at charge +1, and metals nearby trap the two further electrons. Except in Ga-rich films with no In, such forms nearly always lie over their site's form at +1 in HSE06, even with the Fermi level at the conduction edge.", "The film doesn't go back once this defect is undone, so its changes include a lasting rearrangement."], "atoms": [{"line": "O 1s of atom 162", "is": "a hydroxyl's O", "neighbours_(and_how_many_O_each_metal_has)": "Ga at 1.89 Å (4 O), In at 2.25 Å (6 O); H at 0.987 Å", "from_the_defect_Å": 0.99, "in_the_perfect_film": "Ga at 1.86 Å (5 O), Ga at 1.87 Å (4 O), In at 2.33 Å (6 O)", "moved_from_there_Å": 0.56, "initial-state_shift_in_r²SCAN_eV": 0.87, "of_which_the_change_from_the_perfect_film_eV": 0.51, "shift_with_the_hole_eV": {"r²SCAN": 1.24, "LAK": 1.32, "HSE06": 1.23}}, {"line": "Ga 2p of atom 28", "is": "a metal with a share of the trapped electrons", "neighbours": "O at 1.96, 2.04, 2.10 and 2.20 Å; nearest metal In at 2.74 Å", "from_the_defect_Å": 3.24, "in_the_perfect_film": "O at 1.86, 1.87, 1.95, 1.99 and 2.12 Å; nearest metal Zn at 3.02 Å", "moved_from_there_Å": 0.47, "s_electrons_gained_in_r²SCAN": 0.17, "initial-state_shift_in_r²SCAN_eV": 0.4, "of_which_the_change_from_the_perfect_film_eV": -0.09, "shift_with_the_hole_eV": {"r²SCAN": -0.49, "LAK": -0.51, "HSE06": -0.6}}, {"line": "In 3d of atom 21", "is": "a metal with a share of the trapped electrons", "neighbours": "O at 2.14, 2.17, 2.19, 2.21 and 2.24 Å; nearest metal Ga at 2.74 Å", "from_the_defect_Å": 4.63, "in_the_perfect_film": "O at 2.12, 2.15, 2.16, 2.16, 2.20 and 2.21 Å; nearest metal Ga at 3.04 Å", "moved_from_there_Å": 0.2, "s_electrons_gained_in_r²SCAN": 0.06, "initial-state_shift_in_r²SCAN_eV": -0.02, "of_which_the_change_from_the_perfect_film_eV": 0.3, "shift_with_the_hole_eV": {"r²SCAN": -0.54, "LAK": -0.61, "HSE06": -0.64}}], "other_atoms_within_4_Å": {"columns": "the atom (and its neighbours), its distance from the defect in Å, its initial-state shift in r²SCAN, and the change in that from the perfect film, in eV", "rows": ["O 114 (Ga2Zn) 1.77 0.75 0.45", "Ga 46 (4 O) 2.46 0.16 0.18", "Ga 39 (4 O) 2.71 0.28 0.17", "In 2 (6 O) 2.79 0.14 -0.18", "O 163 (InGa2) 2.89 0.34 0.04", "O 117 (Ga2Zn) 3.10 0.26 -0.05", "Ga 34 (4 O) 3.16 0.05 0.13", "Zn 55 (4 O) 3.22 0.55 0.20", "O 134 (InGa2) 3.48 0.46 -0.10", "O 120 (In2Ga) 3.58 -0.38 -0.02", "O 78 (In2GaZn) 3.59 0.33 0.09", "O 136 (Ga2Zn) 3.63 0.78 0.09", "O 125 (InGa2Zn) 3.63 0.59 -0.17", "O 143 (InGaZn) 3.67 -0.07 0.10", "Ga 32 (4 O) 3.69 0.22 0.03", "O 86 (Ga2Zn) 3.70 -0.50 0.09", "O 138 (InGa2Zn) 3.75 0.55 0.03", "O 80 (In2Ga) 3.85 -0.62 0.17", "O 150 (InGaZn2) 3.89 0.16 -0.05"]}, "initial-state_shifts_in_r²SCAN_of_the_cell's_95_O_other_than_a_hydroxyl's": {"mean_change_from_the_perfect_film_of_the_13_within_4_Å_eV": 0.05, "greatest_eV": {"here": 0.78, "at_the_same_sites_in_the_perfect_film": 0.99}, "number_over_+0.8_eV": {"here": 0, "at_the_same_sites_in_the_perfect_film": 1}}, "rough_addition_to_the_shifts_beside_the_defect_if_it_were_alone,_with_no_background_or_free_carriers,_as_a_point_charge_in_the_film's_calculated_static_permittivity_eV": -0.2, "mean_seconds_for_one_hole_on_16_vCPUs,_with_the_last_two_starting_from_r²SCAN's_orbitals": {"the start in PBEsol": 325, "r²SCAN": 516, "LAK": 540, "HSE06": 2775}, "run_times": ["r²SCAN ground state, with core levels and field gradients, in VASP, 2 runs (168 to 169 atoms): 492 to 1,151 s each on 16 vCPUs (AMD EPYC, Intel Xeon).", "single points with a core hole in r²SCAN, then LAK, then HSE06, in VASP, 3 runs (169 atoms): 3,638 to 4,955 s each on 16 vCPUs (AMD EPYC, Intel Xeon).", "LAK ground state, with core levels and field gradients, in VASP (169 atoms): 1,045 s on 16 vCPUs (AMD EPYC).", "HSE06 ground state, with core levels and field gradients, in VASP (169 atoms): 2,559 s on 16 vCPUs (AMD EPYC)."]}